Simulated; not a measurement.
{"formula": "Cs2AgBiBr6", "space_group": "Fm-3m", "property": "the elastic constants, and the bulk, shear and Young's moduli", "method": {"name": "small strains, starting from the crystal as relaxed in r²SCAN+rVV10", "program": "our DFT code", "run_in": "r²SCAN+rVV10", "as_run": ["Our DFT code strained the relaxed crystal, in r²SCAN+rVV10."], "in_general": "The cell is strained slightly along each independent direction, its atoms are relaxed, and the elastic constants are read from the stresses, in the ground state's own method and magnetic order. The moduli are Hill's means for a dense polycrystal at 0 K. They say how a perfect crystal gives at first, and nothing of when it yields or breaks. Our DFT code, VASP or ABINIT gives the forces and stresses, and our own scripts fit the constants to them. Outside our DFT code they also relax the atoms, and they correct VASP's stress for its cutoff."}, "notes": ["Our DFT code strained the relaxed crystal, in r²SCAN+rVV10."], "values": {"bulk_modulus_in_GPa": 28, "shear_modulus_in_GPa": 11, "Young's_modulus_in_GPa": 29}, "structure": {"cell": {"a": 11.236}, "sites": [["Cs", "8c", 0.25, 0.25, 0.25], ["Ag", "4a", 0, 0, 0], ["Bi", "4b", 0.5, 0.5, 0.5], ["Br", "24e", 0.2472, 0, 0]], "relaxed_in": "r²SCAN+rVV10", "starting_structure": "a calculated one from the Materials Project"}, "notes_on_the_results": {"notes": ["Elastic constants in GPa (atoms relaxed under strains of about 1%): C₁₁ = 49.1, C₁₂ = 17.2, C₄₄ = 8.5.", "A polycrystal, by Hill's mean: bulk modulus 27.8 GPa, shear modulus 11.0 GPa, Young's modulus 29.1 GPa, Poisson's ratio 0.33."]}, "run_times": {"this_calculation": ["Our DFT code, r²SCAN+rVV10 relaxation in a fixed cell for the elastic constants, 2 runs (10 atoms, 4×4×4 k-mesh): 28 s (5 steps) and 30 s (3 steps) on 16 vCPUs (Intel Xeon)."]}}